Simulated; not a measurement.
{"formula": "Mg6Pd2Sn", "space_group": "Immm", "property": "optical response and colour of a metal", "method": {"name": "r²SCAN", "program": "dft", "known_error": "In our tests on 21 metals, its reflectance near 633 nm missed the measured one by 4 percentage points in the median, but by 19 to 28 in copper, TiN and AuAl₂, and in an earlier test by 38 in VN."}, "notes": ["The spectrum is that of independent particles, without local fields or spin–orbit coupling. The free electrons' damping isn't calculated, but taken as 0.1 eV. The transitions between bands are smeared by 0.1 eV, and their lifetimes, which would smooth peaks and dips, are left out.", "A reflectance is a flat surface's at normal incidence, and the colour is that of its mirror reflection in daylight. They and ε are means over polarisations. The film is free-standing and has that mean ε, and the sunlight is AM1.5G. The sphere is far smaller than the wavelength, and a value for a range is a mean over photon energy.", "The lowest plasmon is taken as the first energy at which ε₁ rises through zero with an ε₂ under 2, or under 5 if that zero is sharp. The strongest peak of energy loss can lie far higher. Over 8 eV ε₁ often grazes zero, so the plasmon can be many eV wide, and another zero could have counted. Its energy hasn't been tested against measurement."], "values": {"unscreened_plasma_energy_of_free_electrons_eV": 4.25, "least_unscreened_plasma_energy_over_polarisations_eV": 3.92, "polarisation_of_plasmon_and_onset": "along c", "lowest_plasmon_eV": 10.05, "interband_onset_eV": null, "reflectance_percent": {"450 nm": 68, "550 nm": 73, "633 nm": 74, "650 nm": 74}, "permittivity_at_633_nm": {"ε1": -18, "ε2": 18}, "interband_ε2": {"0.5 eV": 115, "0.75 eV": 72, "1 eV": 51, "1.25 eV": 39, "1.5 eV": 29, "2 eV": 17, "3 eV": 7.6, "5 eV": 3.1}, "plasmonic_quality_−ε1/ε2_at_633_nm": 0.98, "colour_CIELAB": {"L*": 88, "a*": 0, "b*": 3, "C*": 3}, "sunlight_absorbed_by_an_opaque_piece_percent": 25, "daylight_through_a_10_nm_film_percent": 25, "width_of_hyperbolic_range_eV": 0.0, "absorption_of_a_small_sphere_in_water_um2_per_um3": {"400 to 700 nm": 16, "700 to 1350 nm": 3.1}, "mean_interband_ε2_from_800_to_2500_nm": 57}, "structure": {"cell": {"a": 8.509, "b": 8.912, "c": 9.68}, "sites": [["Mg", "8l", 0, 0.1952, 0.1611], ["Mg", "8m", 0.2919, 0, 0.2496], ["Mg", "8n", 0.3178, 0.2936, 0], ["Pd", "4e", 0.1732, 0, 0], ["Pd", "4i", 0, 0, 0.3591], ["Sn", "2b", 0, 0.5, 0.5], ["Sn", "2d", 0.5, 0, 0.5]], "relaxed_in": "r²SCAN", "starting_structure": "a calculated one from the Alexandria database"}, "ground_state": {"method": "r²SCAN", "program": "dft", "energy_above_hull_meV_per_atom": 58, "magnetic_order": "none"}, "notes_on_the_results": {"notes": ["The free electrons' plasma energy is 4.25 eV (3.9 along a, 4.2 along b and 4.6 along c). The plasmon is given for light polarised along c, where the crystal conducts best. With the transitions between bands, the lowest plasmon lies at 10.05 eV, where that polarisation's ε₁ rises through zero and ε₂, with the free electrons' part, is 0.93.", "For light polarised along c, the ε₂ of the transitions between bands is already over 1 at 0.3 eV, the lowest energy that is looked at, so no onset is given. A clear window, in which it stays under 1 just above the plasmon, is looked for only where the plasmon lies under 5 eV.", "At 633 nm, depending on the polarisation, it reflects 73% along a, 72% along b and 77% along c, a contrast of 5 points.", "The absorption of a small sphere of it in water has no strong, clear peak between 0.5 and 5 eV, but rises to 174 μm² per μm³ by 5 eV. The sphere's plasmon needs ε₁ near −3.5 and a small ε₂."]}, "run_times": {"this_property": ["r²SCAN single point with independent-particle optics (18 atoms, 192 k-points, 48-point k-mesh for the optics, 236 bands, k·p interpolation between the k-points): 48 s on 16 vCPUs (AMD EPYC)."]}}